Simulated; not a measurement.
{"formula": "YbTe", "space_group": "Fm-3m", "property": "the elastic constants, and the bulk, shear and Young's moduli, in HSE06+D3", "method": {"name": "small strains in HSE06, starting from the crystal as relaxed in HSE06+D3", "program": "dft", "run_in": "HSE06+D3", "as_run": ["The DFT code strained the relaxed crystal in HSE06+D3. Its stresses aren't corrected for its coarse k-mesh, since r²SCAN may not hold this insulator's state."], "in_general": "The crystal is relaxed in HSE06, with D3 dispersion if its ground state is in HSE06+D3 or has layers, chains or molecules, and strained slightly along each independent direction, in its magnetic order. Each cell's atoms are relaxed on a coarse k-mesh, and r²SCAN's change of stress on a fine one corrects for that, except in magnetic, correlated or nearly gapless insulators. The moduli are Hill's means at 0 K. The DFT code relaxes the crystal and each strained cell's atoms, and gives the stresses. Our own scripts combine them and fit the constants."}, "notes": ["The DFT code strained the relaxed crystal in HSE06+D3. Its stresses aren't corrected for its coarse k-mesh, since r²SCAN may not hold this insulator's state."], "structure": {"cell": {"a": 6.242}, "sites": [["Yb", "4a", 0, 0, 0], ["Te", "4b", 0.5, 0.5, 0.5]], "relaxed_in": "HSE06+D3", "starting_structure": "a measured one from the Crystallography Open Database"}, "values": {"bulk_modulus_in_HSE06+D3_in_GPa": 45, "shear_modulus_in_HSE06+D3_in_GPa": 31, "Young's_modulus_in_HSE06+D3_in_GPa": 76}, "notes_on_the_results": {"notes": ["Elastic constants in GPa (atoms relaxed under strains of about 1%): C₁₁ = 121, C₁₂ = 6.5, C₄₄ = 20.4.", "A polycrystal, by Hill's mean: bulk modulus 44.5 GPa, shear modulus 31.3 GPa, Young's modulus 76.0 GPa, Poisson's ratio 0.22."]}, "run_times": {"this_calculation": ["HSE06+D3 relaxation in a fixed cell for the elastic constants, 3 runs (2 atoms, 9×9×9 k-mesh, 1 step): 41 s to 2.5 min each on 16 vCPUs (Intel Xeon), summing to 4.3 min."]}}